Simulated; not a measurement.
{"what": "The least recoil energy that knocks HfBr off a surface, as in sputtering and in the ion step of plasma atomic layer etching", "surface": "bare monoclinic HfO₂(-111), then modified (O replaced by 2 Br: 4 in the cell, or 3.1 per nm²)", "kick": "It's given to the group HfBr, led by its Hf, with ligands that it shared with its neighbours, along the outward normal. All its atoms get the same velocity, whereas a real collision usually hits one. Of a recoil of the Hf alone, only 69% would be the motion of the group as a whole, so its threshold could be quite different.", "series": "Other records change the material, its ending, the modifier, its coverage, the kicked atoms or the angle.", "method": "Born–Oppenheimer molecular dynamics in plane-wave PAW DFT, with r²SCAN in VASP, a cutoff of 400 eV and no dipole correction. It has Γ alone, Gaussian smearing of 0.08 eV, whose free energy it follows, and the PAW files Br, Hf_pv and O.", "search": "The kicked atoms are given one common velocity, and the rest start still, at 0 K. Velocity Verlet moves them on VASP's forces, with no thermostat and a time step that keeps each move under about 0.1 Å. As bonds stretch, the electrons are solved again from spin-polarised starts, and a lower state is taken. A trial near the threshold then goes back to about where that state became the lower. The energy that it still gains is added to the outward motion of the kicked atoms and their ligands. A trial ends once the leading atom has turned back, or has come clear, with whatever it carries, by 2.5 Å more than the covalent radii's sum and at least 4 Å, or by 0.8 Å less once it's over the whole slab and pulled by under 0.2 eV/Å. One that does neither in 1.6 ps or 700 steps, or that nears the slab's next image, counts as not leaving. One that is clear counts as leaving if it has energy to spare. That is its kinetic energy along the normal, less the binding that remains and the numerical drift of the total energy, of which a hot molecule, or one with atoms that weren't kicked, is charged only its rise's share. The binding comes from the slab and the fragment calculated apart, each neutral and as it stands. Kicks are tried until one that takes it off and one that doesn't lie within 6%. That assumes that a stronger kick never does less, which can fail where the atom runs into others or can take them with it. Where that seemed likely, a weaker kick was tried too.", "limits": "This is one site and one direction, and counts only the first flight. What leaves is taken to be neutral, and the electrons stay in their lowest state that was found. Their total spin is free to change, which a real flight may be too quick for, and would then cost more. There are no vibrations, which would spread the threshold, and no spin–orbit coupling, which would lower it for a heavy open-shell atom. It isn't the ion energy at which sputtering begins, since an ion passes on only part of its energy, and that has to be turned outwards.", "check_against_measurements": "Three thresholds in r²SCAN were checked against electron-beam damage. A threshold's largest part is the energy to free an atom, which was checked by 24 elements' cohesive energies, without zero-point or spin–orbit terms. In r²SCAN those are a mean of 0.36 eV (6%) off, and the differences between elements 0.51 eV (25%), of which 94% have the right sign. The three thresholds meet the marks that were set beforehand, and those differences miss theirs, of 20%. Neither check has a surface of this sort, so it's unchecked.", "slab": "Hf₃₆Br₈O₆₈, over 131 Å². The slab was cut from the bulk crystal, with 3 trilayers, of which the lowest is held. Its back is bare and relaxed. The modified layer is the lowest, in r²SCAN+rVV10 in our DFT code, of those that learned potentials proposed after 8,916 trial structures. A plasma leaves a layer that is less ordered, and often thicker. Its lattice is r²SCAN+rVV10's, from our DFT code. Its free atoms were relaxed in r²SCAN in VASP, to a largest force of 0.04 eV/Å.", "threshold_in_r²SCAN": {"eV": 26.4, "between_eV": [26.01, 27.44], "found": "where the spare energy vanishes, by interpolation", "the_Hf_leaves_just_above_it_as": "HfBrO₂"}, "the_kicked_atoms": {"about": "In r²SCAN, before the kick. Bonds are judged by distance, up to 1.25 times the covalent radii's sum, but none is counted between a compound's cations, and only one for an H on a non-metal. Bader's charges scatter by about 0.1 e between like atoms.", "kicked_mass_Da": 258.4, "depth_of_the_Hf_under_the_highest_atom_Å": 2.5, "bonds_to_the_rest_Å": {"Hf–O": [1.96, 1.98, 2.02, 2.14], "Hf–Br": [2.9], "Br–Hf": [2.8]}, "bonds_within_the_group_Å": {"Hf–Br": [2.67]}, "in_the_way": "Going straight, a kicked Hf would pass 2.51 Å from Br 106. They're 2.90 Å apart at rest, and their covalent radii sum to 2.95. So it probably has to squeeze past, and the threshold may not be a measure of its bonds alone.", "Bader_charges_e": {"the_kicked_Hf": 2.5, "the_whole_group": 1.89, "mean_of_the_atoms_that_hold_it": {"Br": -0.64, "Hf": 2.58, "O": -1.3}}, "the_slab's_gap_on_these_k_points_eV": 3.29}, "frozen_removal_energy": {"about": "The energy to take the kicked atoms far away with every atom frozen, theirs and the slab's, as single points on the r²SCAN structure. The slab and the free atoms are each neutral, and each the lowest that a few starting spins led to. The other methods start from r²SCAN's electronic states, and only rVV10 has long-range dispersion. Nothing relaxes, so it's more than a desorption energy.", "eV": {"r²SCAN": 19.39, "r²SCAN+rVV10": 19.91, "PBEsol": 19.12, "RPBE": 16.61, "HSE06": 19.34}, "the_methods": "agree that it costs energy", "spread_eV": 3.29, "spread_%_of_r²SCAN's": 17.0, "moments_in_r²SCAN_μB": {"free HfBr": 1, "the slab that is left": 3.0}}, "trials_in_r²SCAN": [{"kick_eV": 26.01, "outcome": "HfBrO₂ comes clear, but would fall back", "after_fs": 542, "steps_calculated": 198, "highest_rise_of_the_group's_centre_Å": 6.76, "binding_that_remains_eV": 0.99, "spare_eV": -0.87, "gained_by_changes_of_spin_state_eV": 0.02, "drift_of_the_total_energy_%_of_the_kick": 3.1}, {"kick_eV": 27.44, "outcome": "HfBrO₂ leaves", "after_fs": 285, "steps_calculated": 114, "highest_rise_of_the_group's_centre_Å": 6.65, "kinetic_energy_along_the_normal_eV": 3.41, "binding_that_remains_eV": 0.46, "spare_eV": 2.63, "gained_by_changes_of_spin_state_eV": 0.01, "drift_of_the_total_energy_%_of_the_kick": 1.8}], "the_slowest_flight_that_left": {"about": "In r²SCAN, after the kick of 27.44 eV. The rise, the kinetic energy and the pull are along the normal, for the centre of mass of the kicked atoms with any ligands that hung on them, less any that have broken away. Their moment is that within the PAW spheres, which hold only part of it.", "columns": ["fs", "rise_Å", "kinetic_energy_eV", "the_cell's_potential_energy_eV", "pull_back_eV_per_Å", "moment_μB"], "rows": [[13.03, 0.58, 25.19, 2.05, 6.17, 0.0], [23.35, 1.02, 22.37, 4.14, 6.51, 0.0], [36.22, 1.52, 19.23, 5.97, 5.93, 0.0], [49.63, 2.01, 16.31, 7.43, 6.15, 0.0], [65.52, 2.54, 12.99, 9.57, 6.2, 0.0], [81.68, 3.01, 10.48, 11.3, 4.44, 0.0], [101.82, 3.54, 7.66, 12.74, 6.17, 0.0], [123.02, 4.0, 5.86, 14.9, -0.33, 0.0], [148.61, 4.52, 4.6, 16.39, 5.05, 0.02], [177.53, 5.01, 3.51, 17.13, -1.47, 0.01], [210.26, 5.54, 3.35, 18.48, -0.95, 0.0], [239.96, 6.01, 3.16, 18.32, 2.45, 0.05], [275.31, 6.52, 2.49, 17.29, 1.55, 0.06]], "hardest_pull_eV_per_Å": 6.57, "at_a_rise_of_Å": 0.84, "as_HfBrO₂_comes_clear": {"angle_from_the_normal_deg": 27, "kinetic_energy_of_its_sideways_motion_eV": 0.92, "kinetic_energy_of_its_rotation_and_vibration_eV": 2.43, "kinetic_energy_of_the_slab_eV": 3.49, "largest_move_of_an_atom_of_the_slab_Å": 0.73}}, "tests_of_the_method": {"The frozen removal energy in r²SCAN on a shifted 2×2 mesh": {"eV": 19.42, "difference_eV": 0.03, "difference_%": 0.2}}, "structure": {"about": "In Å, with atoms counted from 0.", "cell": [[11.87, 0.0, 0.0], [-4.945, 11.033, 0.0], [0.0, 0.0, 24.3]], "symbols": ["O", "O", "O", "O", "O", "O", "O", "O", "O", "Hf", "Hf", "Hf", "O", "O", "O", "Hf", "Hf", "Hf", "Hf", "Hf", "Hf", "O", "O", "O", "Hf", "Hf", "Hf", "O", "O", "O", "O", "O", "O", "O", "O", "O", "O", "O", "O", "O", "O", "O", "O", "O", "O", "Hf", "Hf", "Hf", "O", "O", "O", "Hf", "Hf", "Hf", "Hf", "Hf", "Hf", "O", "O", "O", "Hf", "Hf", "Hf", "O", "O", "O", "O", "O", "O", "O", "O", "O", "O", "O", "O", "O", "O", "O", "O", "O", "O", "Hf", "Hf", "Hf", "O", "O", "Hf", "Hf", "Hf", "Hf", "Hf", "Hf", "O", "O", "O", "Hf", "Hf", "Hf", "O", "O", "O", "O", "Br", "O", "Br", "O", "Br", "Br", "Br", "Br", "Br", "Br"], "positions": [[-3.286, 10.529, 2.0], [2.319, 6.852, 2.0], [7.924, 3.174, 2.0], [4.985, 4.093, 2.448], [10.59, 0.416, 2.448], [-0.62, 7.771, 2.448], [4.385, 0.5, 2.553], [5.045, 7.855, 2.553], [-1.22, 4.177, 2.553], [-1.768, 9.662, 2.904], [3.837, 5.984, 2.904], [9.442, 2.306, 2.904], [2.559, 4.306, 2.949], [8.164, 0.628, 2.949], [-3.046, 7.983, 2.949], [3.79, 2.556, 3.16], [4.451, 9.911, 3.16], [-1.815, 6.234, 3.16], [0.645, 3.773, 3.445], [6.25, 0.095, 3.445], [6.91, 7.45, 3.445], [1.771, 1.988, 3.136], [2.431, 9.343, 3.136], [8.036, 5.665, 3.136], [0.579, 0.316, 3.425], [1.239, 7.671, 3.425], [6.844, 3.994, 3.425], [5.826, 2.098, 3.943], [6.486, 9.454, 3.943], [0.221, 5.776, 3.943], [0.09, 9.564, 4.154], [5.695, 5.886, 4.154], [-0.571, 2.208, 4.154], [-2.697, 10.416, 4.492], [2.908, 6.738, 4.492], [8.513, 3.06, 4.492], [3.714, 2.896, 5.11], [4.401, 10.241, 5.12], [-1.878, 6.562, 5.132], [1.014, 3.846, 5.5], [6.632, 0.152, 5.496], [7.313, 7.51, 5.512], [0.232, 0.271, 5.726], [0.903, 7.649, 5.743], [6.502, 3.963, 5.724], [5.465, 2.039, 6.035], [6.175, 9.356, 6.015], [-0.137, 5.728, 6.065], [4.217, 0.426, 6.238], [4.891, 7.774, 6.191], [-1.376, 4.085, 6.284], [0.373, 9.618, 6.3], [5.978, 5.932, 6.3], [-0.282, 2.254, 6.277], [-2.686, 10.862, 6.452], [2.935, 7.195, 6.452], [8.538, 3.468, 6.481], [-1.564, 9.05, 6.54], [4.048, 5.378, 6.543], [9.671, 1.654, 6.529], [2.766, 3.809, 6.724], [8.386, 0.107, 6.722], [-2.789, 7.458, 6.783], [1.747, 1.836, 7.049], [2.472, 9.202, 7.069], [8.07, 5.463, 7.073], [1.645, 5.626, 7.251], [7.234, 1.916, 7.203], [-3.97, 9.292, 7.276], [4.439, 2.93, 7.547], [5.166, 10.189, 7.575], [-1.118, 6.571, 7.619], [0.465, 10.006, 8.347], [6.05, 6.442, 8.356], [-0.268, 2.637, 8.398], [-2.417, 10.969, 8.576], [3.247, 7.26, 8.577], [8.881, 3.375, 8.674], [2.363, 3.678, 8.82], [8.17, 0.13, 8.842], [-3.232, 7.352, 8.87], [1.51, 1.706, 9.164], [2.136, 9.04, 9.158], [7.755, 5.382, 9.122], [0.177, 0.166, 9.457], [6.451, 3.836, 9.142], [2.05, 5.699, 9.41], [7.367, 1.998, 9.392], [-3.576, 9.35, 9.433], [4.47, 3.244, 9.547], [5.221, 10.449, 9.511], [-1.098, 6.973, 9.739], [5.551, 1.333, 9.274], [6.355, 8.774, 9.803], [0.113, 5.136, 9.658], [-0.722, 10.882, 9.799], [4.909, 7.167, 9.874], [-1.198, 3.683, 9.805], [4.085, 5.201, 9.82], [3.276, 1.697, 10.195], [3.944, 9.029, 10.166], [-2.358, 5.3, 10.121], [-5.793, 2.741, 11.859], [0.9, 7.5, 9.417], [8.93, 10.347, 11.849], [-1.531, 8.946, 9.737], [4.448, 12.557, 11.259], [2.791, 6.704, 11.85], [0.614, 2.82, 11.569], [-0.935, 6.993, 12.308], [1.151, 10.084, 11.51], [6.763, 6.245, 11.548]], "held_atoms": [0, 1, 2, 3, 4, 5, 6, 7, 8, 9, 10, 11, 12, 13, 14, 15, 16, 17, 18, 19, 20, 21, 22, 23, 24, 25, 26, 27, 28, 29, 30, 31, 32, 33, 34, 35], "kicked_atoms": [97, 108], "direction_of_the_kick": [0, 0, 1], "moves_of_over_0.2_Å_by_the_end_of_the_trial_at_27.44_eV": {"O 50": [0.03, -0.15, 0.17], "Hf 56": [-0.02, -0.15, 0.16], "Hf 62": [0.07, -0.15, 0.16], "O 64": [0.07, -0.15, 0.12], "O 66": [0.0, -0.18, 0.25], "O 68": [0.01, -0.39, 0.22], "O 72": [-0.09, -0.19, 0.1], "O 74": [0.17, -0.23, -0.07], "O 76": [0.02, -0.22, 0.18], "O 77": [-0.21, 0.02, -0.02], "O 80": [0.29, -0.52, 0.43], "Hf 82": [-0.08, -0.19, 0.08], "Hf 83": [-0.17, -0.14, -0.09], "O 84": [-0.07, -0.19, 0.09], "O 85": [-0.05, -0.16, 0.29], "Hf 86": [0.21, -0.16, 0.16], "Hf 87": [0.05, -0.03, 0.22], "Hf 89": [-0.04, -0.2, 0.18], "Hf 91": [0.05, 0.26, 0.45], "O 93": [-0.05, -0.06, 0.26], "O 94": [1.49, 1.23, 6.27], "Hf 96": [0.04, -0.08, 0.33], "Hf 97": [1.15, 1.62, 6.65], "O 98": [0.08, -0.15, 0.23], "O 99": [-0.03, -0.16, 0.16], "O 101": [2.21, -1.24, 5.16], "Br 102": [0.04, -0.29, 0.22], "O 103": [0.0, -0.31, 0.32], "Br 104": [-0.11, 0.21, 0.02], "Br 106": [-0.09, -0.18, 0.23], "Br 107": [0.27, -0.05, 0.23], "Br 108": [-2.53, 3.09, 6.65], "Br 109": [-0.01, 0.65, 0.2], "Br 111": [0.08, -0.32, 0.1]}}, "run_times": ["r²SCAN relaxation in VASP (112 atoms): 669 s on 32 vCPUs (Intel Xeon).", "single point in VASP (r²SCAN), 6 runs (108 to 112 atoms): 118 to 1,687 s each on 32 vCPUs (AMD EPYC, Intel Xeon).", "single points of a free atom or molecule in VASP, in several spin states (r²SCAN), 3 runs (2 to 4 atoms): 279 to 358 s each on 16 vCPUs (AMD EPYC, Intel Xeon).", "a leg of a r²SCAN trajectory in VASP, 13 runs (112 atoms): 2,146 to 4,933 s each on 32 vCPUs (AMD EPYC, Intel Xeon).", "single points in VASP (r²SCAN, r²SCAN+rVV10, PBEsol, RPBE), 2 runs (110 to 112 atoms): 282 to 1,212 s each on 32 vCPUs (AMD EPYC).", "single points of a free atom or molecule in VASP, in several spin states (r²SCAN, r²SCAN+rVV10, PBEsol, RPBE) (2 atoms): 621 s on 16 vCPUs (AMD EPYC).", "r²SCAN single point in VASP, with Bader's charges by critic2 (112 atoms): 385 s on 32 vCPUs (AMD EPYC).", "single points in VASP (r²SCAN, HSE06), 2 runs (110 to 112 atoms): 1,345 to 3,224 s each on 32 vCPUs (AMD EPYC, Intel Xeon).", "single points of a free atom or molecule in VASP, in several spin states (r²SCAN, HSE06) (2 atoms): 402 s on 16 vCPUs (AMD EPYC)."]}